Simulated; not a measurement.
{"formula": "Mn2TiV3(PO4)6", "space_group": "P1", "property": "Bader charges", "method": {"name": "r²SCAN+U (U = 1.7 eV on Mn, 1.4 eV on Ti and 1 eV on V), with Bader's analysis of the density", "program": "our DFT code", "known_error": "In our tests on over 100 crystals, our DFT code's and VASP's mean charges of an element differed by 0.01 e in the median, and by about 0.3 e at most, in perchlorates, where our DFT code's match a calculation with all the electrons."}, "notes": ["Sites are numbered by element in the order of the structure's list, and are given only where an element's atoms differ by 0.05 e or more.", "A Bader charge is not an oxidation state: in a salt it's usually smaller, and in an alloy it also counts how the atoms share the space.", "Our own script averages the atoms' charges, and gives any maximum of the density on a bond between two like atoms of a non-metal or metalloid to those atoms.", "The remaining notes are on the crystal's structure and ground state.", "In our tests on oxides, the gap in r²SCAN with a U missed measured ones by 0.5 eV on average, and was about as often too wide as too narrow.", "r²SCAN+U can choose the wrong magnetic order, or give one to a crystal that really has none.", "With a U, an order of the d orbitals can distort a crystal far more than it really does."], "caution": "The crystal's structure or ground state is in some doubt; see the notes after the results.", "structure": {"cell": {"a": 8.528, "b": 8.539, "c": 8.549, "alpha": 90.21, "beta": 119.85, "gamma": 119.78}, "sites": [["Mn", "1a", 0, 0, 0], ["Mn", "1a", 0.0016, 0.4973, 0.4994], ["Ti", "1a", 0.7079, 0.6437, 0.3533], ["V", "1a", 0.2806, 0.8566, 0.1385], ["V", "1a", 0.2888, 0.3513, 0.6439], ["V", "1a", 0.7183, 0.1416, 0.8586], ["P", "1a", 0.2072, 0.457, 0.2518], ["P", "1a", 0.2088, 0.9561, 0.4589], ["P", "1a", 0.4956, 0.7473, 0.9546], ["P", "1a", 0.5, 0.249, 0.0397], ["P", "1a", 0.7892, 0.0424, 0.5388], ["P", "1a", 0.7901, 0.5375, 0.7484], ["O", "1a", 0.0203, 0.7607, 0.4346], ["O", "1a", 0.0377, 0.2635, 0.0903], ["O", "1a", 0.1778, 0.4317, 0.4175], ["O", "1a", 0.1778, 0.9475, 0.2649], ["O", "1a", 0.1851, 0.1163, 0.503], ["O", "1a", 0.1859, 0.6162, 0.1993], ["O", "1a", 0.3142, 0.0879, 0.0475], ["O", "1a", 0.325, 0.5815, 0.7611], ["O", "1a", 0.3695, 0.8039, 0.9874], ["O", "1a", 0.3867, 0.3174, 0.8799], ["O", "1a", 0.4219, 0.9902, 0.6167], ["O", "1a", 0.4348, 0.5046, 0.3175], ["O", "1a", 0.5633, 0.4928, 0.6814], ["O", "1a", 0.577, 0.0112, 0.379], ["O", "1a", 0.6089, 0.6821, 0.1168], ["O", "1a", 0.6247, 0.1915, 0.0066], ["O", "1a", 0.6736, 0.4136, 0.2347], ["O", "1a", 0.6803, 0.91, 0.9466], ["O", "1a", 0.8077, 0.8804, 0.4925], ["O", "1a", 0.8163, 0.3817, 0.8085], ["O", "1a", 0.8196, 0.0517, 0.7323], ["O", "1a", 0.822, 0.5594, 0.5843], ["O", "1a", 0.9619, 0.7318, 0.9108], ["O", "1a", 0.9801, 0.2366, 0.5646]], "relaxed_in": "r²SCAN+U (U = 1.7 eV on Mn, 1.4 eV on Ti and 1 eV on V)", "starting_structure": "a calculated one from the Materials Project"}, "values": {"mean_charges_e": {"Mn": 1.63, "Ti": 2.49, "V": 2.16, "P": 3.9, "O": -1.49}, "charges_of_unlike_sites_e": {"V1": 2.09, "V2": 2.32, "V3": 2.09, "O1": -1.5, "O2": -1.53, "O3": -1.48, "O4": -1.51, "O5": -1.41, "O6": -1.52, "O7": -1.52, "O8": -1.49, "O9": -1.5, "O10": -1.41, "O11": -1.52, "O12": -1.44, "O13": -1.42, "O14": -1.51, "O15": -1.44, "O16": -1.5, "O17": -1.5, "O18": -1.52, "O19": -1.44, "O20": -1.5, "O21": -1.51, "O22": -1.51, "O23": -1.52, "O24": -1.48}, "mean_basin_volumes_Å3": {"Mn": 11.6, "Ti": 6.7, "V": 7.5, "P": 2.8, "O": 15.3}}, "ground_state": {"method": "r²SCAN+U", "program": "our DFT code", "energy_above_hull_meV_per_atom": 5, "magnetic_order": "antiferromagnetic", "kind_of_order_is_decided_in_this_method": false}, "notes_on_the_results": {"notes": ["The remaining notes are on the crystal's structure and ground state.", "The crystal's structure is within 0.1 Å of space group R3.", "The crystal's relaxation began in space group R3 with 36 atoms in the primitive cell, and didn't keep that symmetry.", "The magnetic order is undecided, since the lowest states are too close to rank with confidence."]}, "run_times": {"this_property": ["Our DFT code, r²SCAN+U single point with Bader charges (72 atoms, 72 k-points, spin-polarised): 11 min on 32 vCPUs (AMD EPYC)."]}}